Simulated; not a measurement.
{"formula": "TiBr4", "space_group": "Pa-3", "property": "relaxed structure and ground state", "method": {"name": "r²SCAN+D3", "program": "dft", "in_general": "The crystal is relaxed with density functional theory in a plane-wave PAW code, using r²SCAN+D3, with spin. That is r²SCAN, a meta-GGA functional, with the D3(BJ) correction for dispersion forces. DFT starts from a learned potential's guess (PET-MAD or PET-OMat) where that lies near the starting structure, and from the starting structure too where the guess goes far. A few collinear magnetic orders are tried wherever a moment survives, and the relaxation keeps the starting symmetry unless such an order lowers it. All this is at 0 K, for perfectly ordered crystals, without zero-point energy, spin–orbit coupling or a Hubbard U. D3 adds an attraction between pairs of atoms, whose strength goes by their elements and their numbers of neighbours. It is used with Becke–Johnson damping and without its three-body term. D4 has one, but its pair terms differ too, since they depend on charges and have other fitted numbers. In the binding between layers, chains or molecules, that difference outweighed the triples in about half of 38 crystals that we compared. For some elements the pairs' strength can change abruptly with the number of neighbours, which put steps of up to 75 meV per atom in the energies of their measured crystals as we scaled the cells. Such steps turned up with Cr, Mn, Fe, Co, Ni, Ge, Mo, Tc, Ru, Pd, In, Sn, W, Re, Tl and Pb, though seldom with some of them."}, "values": {"volume_Å3_per_atom": 34.77, "density_g_per_cm3": 3.51, "formation_energy_eV_per_atom": -1.331, "band_gap_eV": 2.99, "least_direct_gap_eV": 2.99, "magnetic_order": "none"}, "structure": {"cell": {"a": 11.162}, "sites": [["Ti", "8c", 0.129, 0.129, 0.129], ["Br", "8c", 0.249, 0.249, 0.249], ["Br", "24d", 0.0065, 0.2489, 0.0111]], "relaxed_in": "r²SCAN+D3", "starting_structure": "a measured one from the Crystallography Open Database", "before_relaxation": {"space_group": "Pa-3", "cell": {"a": 11.258}, "sites": [["Ti", "8c", 0.1311, 0.1311, 0.1311], ["Br", "8c", 0.248, 0.248, 0.248], ["Br", "24d", 0.0094, 0.2482, 0.0165]]}}, "measured": ["Measured at an unlisted temperature: a = 11.258 Å (Zhurnal Neorganicheskoi Khimii 35, 882, 1990; COD 1535632). The relaxed volume is 2.5% smaller. In the measured cell, the relaxed fractional coordinates put every atom within 0.07 Å of its measured place."], "notes_on_the_results": {"notes": ["Relaxed TiBr₄: space group Pa-3, 40 atoms in the primitive cell, 34.77 Å³ per atom, 3.51 g/cm³", "Neighbours: Ti has 4 Br at 2.32 Å [TiBr₄ tetrahedron]. Br1 has 1 Ti at 2.32 Å. Br2 has 1 Ti at 2.32 Å.", "The strongest bonds, judged by their lengths, form separate TiBr₄ groups, and the shortest contact between those is Br–Br at 3.93 Å.", "Formation energy: −1.331 eV per atom, from ω-Ti (space group P6/mmm; r²SCAN+D3 puts this form 22 meV per atom lower than hcp Ti) and solid Br₂ (space group Cmce).", "Magnetism: no moments survive from a start with parallel spins.", "Band gap (r²SCAN+D3): 2.99 eV, direct, at Γ."]}, "run_times": {"this_calculation": ["The learned potential PET-MAD, first guess at the structure, which DFT may not use (40 atoms): 17 s on 4 vCPUs (AMD EPYC).", "r²SCAN+D3 single point (40 atoms, 2×2×2 k-mesh, spin-polarised): 9 s on 16 vCPUs (AMD EPYC).", "r²SCAN+D3 relaxation, 2 runs (40 atoms): 11 s (32 k-points, 2 steps) and 35 s (2×2×2 k-mesh, 6 steps) on 16 vCPUs.", "r²SCAN+D3 single point with band energies (40 atoms, 2×2×2 k-mesh, bands at 18 k-points): 16 s on 16 vCPUs (AMD EPYC).", "r²SCAN+D3 single point with band energies (40 atoms, 2×2×2 k-mesh, bands at 2 k-points): 16 s on 4 vCPUs (AMD EPYC).", "s-dftd3, D3 dispersion energies at several volumes (40 atoms): 1 s on 4 vCPUs (AMD EPYC).", "Together these used 21 vCPU-minutes."]}}